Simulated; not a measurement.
{"formula": "Pt2NiAl", "space_group": "P4/mmm", "property": "Bader charges", "method": {"name": "r²SCAN, with Bader's analysis of the density", "program": "our DFT code", "known_error": "In our tests on over 100 crystals, our DFT code's and VASP's mean charges of an element differed by 0.01 e in the median, and by about 0.3 e at most, in perchlorates, where our DFT code's match a calculation with all the electrons."}, "notes": ["A Bader charge is not an oxidation state: in a salt it's usually smaller, and in an alloy it also counts how the atoms share the space.", "Our own script averages the atoms' charges, and gives any maximum of the density on a bond between two like atoms of a non-metal or metalloid to those atoms.", "Electrons between the atoms, as in an electride, count as an atom's unless the density has a maximum there.", "The values leave out spin–orbit coupling.", "The remaining notes are on the crystal's structure and ground state.", "r²SCAN can give a metal moments that are too large, or that the real one lacks, and can choose the wrong order."], "values": {"mean_charges_e": {"Pt": -1.19, "Ni": 0.21, "Al": 2.16}, "mean_basin_volumes_Å3": {"Pt": 19.3, "Ni": 10.6, "Al": 4.9}}, "structure": {"cell": {"a": 3.89, "c": 3.577}, "sites": [["Pt", "2e", 0, 0.5, 0.5], ["Ni", "1a", 0, 0, 0], ["Al", "1c", 0.5, 0.5, 0]], "relaxed_in": "r²SCAN", "starting_structure": "a calculated one from the Alexandria database"}, "ground_state": {"method": "r²SCAN", "program": "our DFT code", "energy_above_hull_meV_per_atom": 0, "magnetic_order": "ferromagnetic"}, "run_times": {"this_property": ["Our DFT code, r²SCAN single point with Bader charges (4 atoms, 3,888 k-points, spin-polarised): 88 s on 4 vCPUs (AMD EPYC)."]}}